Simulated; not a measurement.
{"formula": "La12Ni6Sb", "space_group": "Im-3", "property": "plasma frequency and Fermi velocity", "method": {"name": "r²SCAN", "program": "The DFT code and BoltzTraP2 26.3.1", "known_error": "In our tests on 28 metals, its plasma frequencies missed the measured ones by 13% in the median and were mostly too high, most of all in the magnets Fe and FeSn, at 1.7 and 2.6 times the measured."}, "notes": ["BoltzTraP2 interpolated the bands from 3147 irreducible k-points. The sums over the Fermi surface are at 300 K, without spin–orbit coupling. The plasma frequency is Drude's, unscreened. All electrons are taken to have one mean free path λ, which isn't calculated. Correlations that make electrons heavier are left out."], "values": {"plasma_frequency_eV": 1.91, "rms_fermi_velocity_1e5_m_per_s": 1.79, "resistivity_times_mean_free_path_1e-16_ohm_m2": 27.2}, "structure": {"cell": {"a": 10.244}, "sites": [["La", "24g", 0, 0.1816, 0.3132], ["Ni", "12e", 0.1245, 0, 0.5], ["Sb", "2a", 0, 0, 0]], "relaxed_in": "r²SCAN", "starting_structure": "a calculated one from the Alexandria database"}, "ground_state": {"method": "r²SCAN", "program": "dft", "energy_above_hull_meV_per_atom": 12, "magnetic_order": "none"}, "notes_on_the_results": {"notes": ["On their own k-mesh, these sums have 1.22 states per eV and atom at the Fermi level."]}, "run_times": {"this_property": ["r²SCAN single point with band energies, 18 runs (19 atoms, 5×5×5 k-mesh): from 12 s (bands at 35 k-points) to 1.9 min (bands at 628 k-points) on 16 vCPUs (AMD EPYC), summing to 20 min.", "BoltzTraP2, band interpolation and Boltzmann transport, 7 runs (19 atoms, 12 bands): from 3 s (18 irreducible k-points) to 2.1 min (3,147 irreducible k-points) on 4 vCPUs (AMD EPYC), summing to 2.9 min.", "Together these used 5.6 vCPU-hours."]}}